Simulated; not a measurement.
{"series": "The ions of WF2Clₙ, in the gas", "what_changes": "the number of Cl ligands, n", "about": "These values are gathered from the members' own records, and the series may have further members that aren't given here. A pair of members is compared in the methods that have both. The methods disagree on it if two put it in opposite orders, each by more than any stated margin, and it's otherwise too close to tell if one is within that margin. Signs are counted likewise. A percentage is null where the mean size is within the margin. Agreement between methods doesn't show that they're right.", "quantities": [{"quantity": "the vertical ionisation energy, in eV", "methods_and_checks": ["Single points in PySCF, in a triple-zeta basis with diffuse functions (quadruple zeta for CCSD(T)), on ωB97X-D3(BJ) structures, with a shared spin–orbit shift and, unless the value is vertical, zero-point energy. A member may never have been made. The check that follows covers only the members that are marked as within it. On 24 measured vertical ionisation energies of transition metals' compounds (d⁰ and d¹⁰ halides and oxides, metallocenes and two carbonyls), ωB97M-V is off by a mean of 0.22 eV (2.3%), which passes the limit of 5% that was set beforehand, as do its trends."], "members": [{"member": "WF2", "note": "The methods disagree on the spin of WF2: the singlet is lower in r²SCAN-D4, by up to 0.13 eV. The relaxed WF2 is taken as the triplet in every method. The methods disagree on the spin of WF2: the quintet is lower in r²SCAN-D4, by up to 0.09 eV. The relaxed WF2 is taken as the triplet in every method.", "ωB97M-V": 8.87, "PBE0-D3(BJ)": 8.48, "r²SCAN-D4": 8.24, "B2GP-PLYP-D3(BJ)": 8.66, "CCSD(T)": 8.62}, {"member": "WF2Cl", "ωB97M-V": 8.82, "PBE0-D3(BJ)": 8.84, "r²SCAN-D4": 8.65, "B2GP-PLYP-D3(BJ)": 8.73, "CCSD(T)": 8.78}, {"member": "WF2Cl2", "ωB97M-V": 8.76, "PBE0-D3(BJ)": 8.65, "r²SCAN-D4": 8.42, "B2GP-PLYP-D3(BJ)": 8.5, "CCSD(T)": 8.59}, {"member": "WF2Cl3", "ωB97M-V": 9.38, "PBE0-D3(BJ)": 9.1, "r²SCAN-D4": 8.79, "B2GP-PLYP-D3(BJ)": 8.92, "CCSD(T)": 9.1}, {"member": "WF2Cl4", "ωB97M-V": 11.51, "PBE0-D3(BJ)": 11.07, "r²SCAN-D4": 10.79, "B2GP-PLYP-D3(BJ)": 11.4, "CCSD(T)": 11.34}], "agreement": {"margin": 0.05, "all methods": {"on_each_member's_sign": {"agree": 5, "disagree": 0}, "on_each_pair's_order": {"agree": 8, "disagree": 1, "too_close_to_tell": 1}}, "PBE0-D3(BJ) against ωB97M-V": {"on_each_member's_sign": {"agree": 5, "disagree": 0}, "on_each_pair's_order": {"agree": 8, "disagree": 1, "too_close_to_tell": 1}, "mean_difference": -0.24, "mean_absolute_difference_as_percent_of_the_mean_size": 2.6, "mean_absolute_difference_in_changes_between_members_as_percent_of_their_mean_size": 19.8}, "r²SCAN-D4 against ωB97M-V": {"on_each_member's_sign": {"agree": 5, "disagree": 0}, "on_each_pair's_order": {"agree": 8, "disagree": 1, "too_close_to_tell": 1}, "mean_difference": -0.49, "mean_absolute_difference_as_percent_of_the_mean_size": 5.2, "mean_absolute_difference_in_changes_between_members_as_percent_of_their_mean_size": 22.9}, "B2GP-PLYP-D3(BJ) against ωB97M-V": {"on_each_member's_sign": {"agree": 5, "disagree": 0}, "on_each_pair's_order": {"agree": 9, "disagree": 0, "too_close_to_tell": 1}, "mean_difference": -0.226, "mean_absolute_difference_as_percent_of_the_mean_size": 2.4, "mean_absolute_difference_in_changes_between_members_as_percent_of_their_mean_size": 14.7}, "CCSD(T) against ωB97M-V": {"on_each_member's_sign": {"agree": 5, "disagree": 0}, "on_each_pair's_order": {"agree": 8, "disagree": 0, "too_close_to_tell": 2}, "mean_difference": -0.182, "mean_absolute_difference_as_percent_of_the_mean_size": 1.9, "mean_absolute_difference_in_changes_between_members_as_percent_of_their_mean_size": 9.2}}}, {"quantity": "the adiabatic ionisation energy, in eV", "methods_and_checks": ["Single points in PySCF, in a triple-zeta basis with diffuse functions (quadruple zeta for CCSD(T)), on ωB97X-D3(BJ) structures, with a shared spin–orbit shift and, unless the value is vertical, zero-point energy. A member may never have been made. Each ion has the lowest form that any start reached. Other isomers weren't searched for, and may lie lower. The check that follows covers only the members that are marked as within it. On 23 measured adiabatic ionisation energies of transition metals' compounds (small oxides, carbonyls, Cp compounds and three monofluorides), ωB97M-V is off by a mean of 0.22 eV (2.9%), which passes the limit of 5% that was set beforehand, as do its trends."], "members": [{"member": "WF2", "note": "The methods disagree on the spin of WF2: the singlet is lower in r²SCAN-D4, by up to 0.13 eV. The relaxed WF2 is taken as the triplet in every method. The methods disagree on the spin of WF2: the quintet is lower in r²SCAN-D4, by up to 0.09 eV. The relaxed WF2 is taken as the triplet in every method.", "ωB97M-V": 8.76, "PBE0-D3(BJ)": 8.36, "r²SCAN-D4": 8.12, "B2GP-PLYP-D3(BJ)": 8.57, "CCSD(T)": 8.54}, {"member": "WF2Cl", "note": "The singlet of WF2Cl⁺ lies too close to its triplet to be sure of its spin.", "ωB97M-V": 8.41, "PBE0-D3(BJ)": 8.39, "r²SCAN-D4": 8.25, "B2GP-PLYP-D3(BJ)": 8.33, "CCSD(T)": 8.41}, {"member": "WF2Cl2", "ωB97M-V": 8.31, "PBE0-D3(BJ)": 8.17, "r²SCAN-D4": 7.99, "B2GP-PLYP-D3(BJ)": 8.11, "CCSD(T)": 8.22}, {"member": "WF2Cl3", "ωB97M-V": 8.81, "PBE0-D3(BJ)": 8.61, "r²SCAN-D4": 8.36, "B2GP-PLYP-D3(BJ)": 8.5, "CCSD(T)": 8.68}, {"member": "WF2Cl4", "ωB97M-V": 10.43, "PBE0-D3(BJ)": 10.34, "r²SCAN-D4": 10.32, "B2GP-PLYP-D3(BJ)": 10.43, "CCSD(T)": 10.49}], "agreement": {"margin": 0.05, "all methods": {"on_each_member's_sign": {"agree": 5, "disagree": 0}, "on_each_pair's_order": {"agree": 8, "disagree": 2}}, "PBE0-D3(BJ) against ωB97M-V": {"on_each_member's_sign": {"agree": 5, "disagree": 0}, "on_each_pair's_order": {"agree": 8, "disagree": 0, "too_close_to_tell": 2}, "mean_difference": -0.17, "mean_absolute_difference_as_percent_of_the_mean_size": 1.9, "mean_absolute_difference_in_changes_between_members_as_percent_of_their_mean_size": 18.8}, "r²SCAN-D4 against ωB97M-V": {"on_each_member's_sign": {"agree": 5, "disagree": 0}, "on_each_pair's_order": {"agree": 8, "disagree": 1, "too_close_to_tell": 1}, "mean_difference": -0.336, "mean_absolute_difference_as_percent_of_the_mean_size": 3.8, "mean_absolute_difference_in_changes_between_members_as_percent_of_their_mean_size": 29.1}, "B2GP-PLYP-D3(BJ) against ωB97M-V": {"on_each_member's_sign": {"agree": 5, "disagree": 0}, "on_each_pair's_order": {"agree": 9, "disagree": 0, "too_close_to_tell": 1}, "mean_difference": -0.156, "mean_absolute_difference_as_percent_of_the_mean_size": 1.7, "mean_absolute_difference_in_changes_between_members_as_percent_of_their_mean_size": 15.9}, "CCSD(T) against ωB97M-V": {"on_each_member's_sign": {"agree": 5, "disagree": 0}, "on_each_pair's_order": {"agree": 9, "disagree": 0, "too_close_to_tell": 1}, "mean_difference": -0.076, "mean_absolute_difference_as_percent_of_the_mean_size": 1.1, "mean_absolute_difference_in_changes_between_members_as_percent_of_their_mean_size": 14.9}}}, {"quantity": "the adiabatic electron affinity, in eV", "methods_and_checks": ["Single points in PySCF, in a triple-zeta basis with diffuse functions (quadruple zeta for CCSD(T)), on ωB97X-D3(BJ) structures, with a shared spin–orbit shift and, unless the value is vertical, zero-point energy. A member may never have been made. Each ion has the lowest form that any start reached. Other isomers weren't searched for, and may lie lower. The check that follows covers only the members that are marked as within it. On 36 measured adiabatic electron affinities of transition metals' compounds (mostly oxides and carbonyls, with only two halides), ωB97M-V is off by a mean of 0.20 eV (9.8%), which passes the limit of 12% that was set beforehand, as do its trends."], "members": [{"member": "WF2", "note": "The methods disagree on the spin of WF2: the singlet is lower in r²SCAN-D4, by up to 0.13 eV. The relaxed WF2 is taken as the triplet in every method. The methods disagree on the spin of WF2: the quintet is lower in r²SCAN-D4, by up to 0.09 eV. The relaxed WF2 is taken as the triplet in every method. Its own record has more doubts.", "ωB97M-V": 0.95, "PBE0-D3(BJ)": 1.06, "r²SCAN-D4": 1.07, "B2GP-PLYP-D3(BJ)": 0.96, "CCSD(T)": 1.07}, {"member": "WF2Cl", "ωB97M-V": 1.35, "PBE0-D3(BJ)": 1.17, "r²SCAN-D4": 1.19, "B2GP-PLYP-D3(BJ)": 1.35, "CCSD(T)": 1.4}, {"member": "WF2Cl2", "ωB97M-V": 2.61, "PBE0-D3(BJ)": 2.34, "r²SCAN-D4": 2.33, "B2GP-PLYP-D3(BJ)": 2.53, "CCSD(T)": 2.67}, {"member": "WF2Cl3", "ωB97M-V": 3.2, "PBE0-D3(BJ)": 2.96, "r²SCAN-D4": 2.75, "B2GP-PLYP-D3(BJ)": 2.98, "CCSD(T)": 3.13}, {"member": "WF2Cl4", "ωB97M-V": 4.44, "PBE0-D3(BJ)": 4.07, "r²SCAN-D4": 3.81, "B2GP-PLYP-D3(BJ)": 4.04, "CCSD(T)": 4.26}], "agreement": {"margin": 0.05, "all methods": {"on_each_member's_sign": {"agree": 5, "disagree": 0}, "on_each_pair's_order": {"agree": 10, "disagree": 0}}, "PBE0-D3(BJ) against ωB97M-V": {"on_each_member's_sign": {"agree": 5, "disagree": 0}, "on_each_pair's_order": {"agree": 10, "disagree": 0}, "mean_difference": -0.19, "mean_absolute_difference_as_percent_of_the_mean_size": 9.3, "mean_absolute_difference_in_changes_between_members_as_percent_of_their_mean_size": 11.9}, "r²SCAN-D4 against ωB97M-V": {"on_each_member's_sign": {"agree": 5, "disagree": 0}, "on_each_pair's_order": {"agree": 10, "disagree": 0}, "mean_difference": -0.28, "mean_absolute_difference_as_percent_of_the_mean_size": 13.1, "mean_absolute_difference_in_changes_between_members_as_percent_of_their_mean_size": 20.3}, "B2GP-PLYP-D3(BJ) against ωB97M-V": {"on_each_member's_sign": {"agree": 5, "disagree": 0}, "on_each_pair's_order": {"agree": 10, "disagree": 0}, "mean_difference": -0.138, "mean_absolute_difference_as_percent_of_the_mean_size": 5.7, "mean_absolute_difference_in_changes_between_members_as_percent_of_their_mean_size": 11.8}, "CCSD(T) against ωB97M-V": {"on_each_member's_sign": {"agree": 5, "disagree": 0}, "on_each_pair's_order": {"agree": 10, "disagree": 0}, "mean_difference": -0.004, "mean_absolute_difference_as_percent_of_the_mean_size": 3.8, "mean_absolute_difference_in_changes_between_members_as_percent_of_their_mean_size": 8.3}}}, {"quantity": "the peak of the total cross section for ionisation by electrons, in Å²", "methods_and_checks": ["The binary-encounter-Bethe (BEB) model, on PySCF's Hartree–Fock orbitals with its threshold moved to DFT's ionisation energy, or on G₀W₀'s levels from ωB97X-D3(BJ). Both have core potentials beyond Ne. On 1 measured peak cross section of a transition metal's compound, BEB on Hartree–Fock's levels is off by 0.30 Å² (2.0%), but that is too few to judge."], "members": [{"member": "WF2", "note": "The methods disagree on the spin of WF2: the singlet is lower in r²SCAN-D4, by up to 0.13 eV. The relaxed WF2 is taken as the triplet in every method. The methods disagree on the spin of WF2: the quintet is lower in r²SCAN-D4, by up to 0.09 eV. The relaxed WF2 is taken as the triplet in every method.", "BEB on Hartree–Fock's levels": 6.32, "BEB on G₀W₀'s levels": 7.74}, {"member": "WF2Cl", "BEB on Hartree–Fock's levels": 9.03, "BEB on G₀W₀'s levels": 10.7}, {"member": "WF2Cl2", "BEB on Hartree–Fock's levels": 11.7, "BEB on G₀W₀'s levels": 13.6}, {"member": "WF2Cl3", "BEB on Hartree–Fock's levels": 13.9, "BEB on G₀W₀'s levels": 16.5}, {"member": "WF2Cl4", "BEB on Hartree–Fock's levels": 16.3, "BEB on G₀W₀'s levels": 19.7}], "agreement": {"BEB on G₀W₀'s levels against BEB on Hartree–Fock's levels": {"on_each_member's_sign": {"agree": 5, "disagree": 0}, "on_each_pair's_order": {"agree": 10, "disagree": 0}, "mean_difference": 2.2, "mean_absolute_difference_as_percent_of_the_mean_size": 19.2, "mean_absolute_difference_in_changes_between_members_as_percent_of_their_mean_size": 19.7}}}, {"quantity": "the mean static electronic polarisability, in Å³", "methods_and_checks": ["ωB97M-V without its VV10 term, in PySCF, with all electrons in x2c-TZVPPall and diffuse functions. The polarisability is the electronic part alone, from the dipole in small static fields. The check that follows covers only the members that are marked as within it. On 16 measured polarisabilities (of hydrides, halides, three metallocenes and OsO4), ωB97M-V is off by a mean of 0.31 Å³ (3.6%), which passes the limit of 6% that was set beforehand, as do its trends."], "members": [{"member": "WF2", "note": "The methods disagree on the spin of WF2: the singlet is lower in r²SCAN-D4, by up to 0.13 eV. The relaxed WF2 is taken as the triplet in every method. The methods disagree on the spin of WF2: the quintet is lower in r²SCAN-D4, by up to 0.09 eV. The relaxed WF2 is taken as the triplet in every method.", "ωB97M-V": 7.38}, {"member": "WF2Cl", "ωB97M-V": 7.91}, {"member": "WF2Cl2", "ωB97M-V": 10.3}, {"member": "WF2Cl3", "ωB97M-V": 13.2}, {"member": "WF2Cl4", "ωB97M-V": 16.7}]}]}